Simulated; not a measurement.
{"formula": "Zn2SnO4", "space_group": "P4_122", "property": "a dopant's or impurity's charge states, levels and formation energy", "of": {"defect": "Ru on Sn's site"}, "series": ["Guests on Sn's site in Zn2SnO4 (P4_122)", "Ru on Sn's site in different crystals"], "results": {"r²SCAN": {"method": {"name": "r²SCAN supercell at one k-point, searched from several starting structures in PBEsol, corrected for its size, and set against HSE06's band edges", "program": "VASP 6.6.1 for the supercells and the alignment of the band edges, and our DFT code for the host's permittivities, gap in HSE06 and competing phases, with our own scripts for the search, the relaxations and the size correction", "known_error": "As it's run here, against 33 measured levels of 4d and 5d metals on a site (21 in Si or Ge), this method was 0.18 eV off on average, or 14% of the gap (35% at worst), and mostly too high, where guessing mid-gap is 26% off. Any that it didn't find in the gap (5) count as at its edge. That passed our mark. The tests of the method as it's run here weren't blind: the calculation, and our rules for which values count, were refined after results on those cases had been seen, though nothing was fitted to them. Formation energies were checked only for 8 interstitial 3d metals in Si, and were 0.43 eV (16%) from measured ones on average, and mostly too low.", "formation_energies": "They are VASP's, all lowered by 0.07 eV, which is our DFT code's difference from it on single points at a charge of +1, each with its own elements. That is because VASP's PAW files here are lighter."}, "values": {"host_band_gap_in_HSE06_eV": 3.27, "stable_charges": [2, 1, 0, -1], "further_charges_may_be_stable": true, "transition_levels": [{"charges": "+2/+1", "above_valence_band_eV": 0.55, "below_conduction_band_eV": 2.72}, {"charges": "+1/0", "above_valence_band_eV": 2.04, "below_conduction_band_eV": 1.23}, {"charges": "0/-1", "above_valence_band_eV": 3.23, "below_conduction_band_eV": 0.04}], "formation_energy_with_fermi_level_at_valence_band_top_eV": {"+2": -2.23, "+1": -1.68, "0": 0.36, "-1": 3.59}, "formation_energy_with_fermi_level_in_mid_gap_eV": -0.04, "growth_for_these_energies": {"favours_the_defect": "most", "chemical_potentials_from_elements_at_0_K_eV": {"Ru": 0.0, "Sn": -2.02}, "in_equilibrium_with": ["the phases into which the crystal would decompose, in its place", "solid RuO₂ from the Materials Project", "solid SnO₂ from the Materials Project"]}, "unpaired_electrons": {"+2": 2, "+1": 3, "0": 2, "-1": 1}}, "bader_charges": {"method": "Bader's partition of r²SCAN's density in our DFT code, on VASP's structures and spins, in units of e. They are usually much smaller than formal charges.", "by_the_cell's_charge": {"+2": {"guest": 2.16, "atom_that_it_replaces": 2.53, "nearest_neighbours": [{"element": "O", "count": 6, "mean_charge": -1.12, "in_the_perfect_crystal": -1.31}]}, "+1": {"guest": 2.1, "atom_that_it_replaces": 2.53, "nearest_neighbours": [{"element": "O", "count": 6, "mean_charge": -1.16, "in_the_perfect_crystal": -1.31}]}, "0": {"guest": 1.85, "atom_that_it_replaces": 2.53, "nearest_neighbours": [{"element": "O", "count": 6, "mean_charge": -1.2, "in_the_perfect_crystal": -1.31}]}, "−1": {"guest": 1.51, "atom_that_it_replaces": 2.53, "nearest_neighbours": [{"element": "O", "count": 6, "mean_charge": -1.23, "in_the_perfect_crystal": -1.31}]}}}, "second_code": {"method": "Our DFT code repeated the stable states in r²SCAN as single points on VASP's structures and spins, with its own PAW files and its own energies of the elements. It then searched each for a lower electronic state, with the spin free and the atoms held. The structures, the band edges, any change in a larger supercell and any hydrogen-like estimate are taken from the first calculation, so those aren't checked.", "levels_above_valence_band": {"(+2/+1)": {"VASP_eV": 0.55, "dft_eV": 0.56, "difference_as_percent_of_the_gap": 0.3}, "(+1/0)": {"VASP_eV": 2.04, "dft_eV": 2.08, "difference_as_percent_of_the_gap": 1.3}, "(0/−1)": {"VASP_eV": 3.23, "dft_eV": 3.27, "difference_as_percent_of_the_gap": 1.4}}, "formation_energy_from_the_elements_in_mid_gap": {"VASP_eV": 2.05, "dft_eV": 1.98, "difference_as_percent": -3.6}, "search_by_charge": {"+2": "It found no state more than 0.05 eV lower.", "+1": "It found no state more than 0.05 eV lower.", "0": "It found no state more than 0.05 eV lower.", "−1": "It found no state more than 0.05 eV lower."}}}, "HSE06": {"method": {"name": "HSE06 supercell at one k-point, with the atoms relaxed from where r²SCAN left them after a search in PBEsol, and corrected for its size", "program": "Our DFT code, after the semilocal runs in VASP 6.6.1, with our own scripts for the search, the relaxations and the size correction", "known_error": "As it's run here, against 33 measured levels of 4d and 5d metals on a site (21 in Si or Ge), this method was 0.12 eV off on average, or 10% of the gap (32% at worst), and mostly too high, where guessing mid-gap is 26% off. Any that it didn't find in the gap (6) count as at its edge. That passed our mark. The tests of the method as it's run here weren't blind: the calculation, and our rules for which values count, were refined after results on those cases had been seen, though nothing was fitted to them."}, "values": {"host_band_gap_eV": 3.31, "stable_charges": [1, 0, -1], "transition_levels": [{"charges": "+1/0", "above_valence_band_eV": 1.72, "below_conduction_band_eV": 1.59}, {"charges": "0/-1", "above_valence_band_eV": 3.06, "below_conduction_band_eV": 0.25}], "capture_of_a_carrier": {"charge_before": 0, "captures": "hole", "zero_phonon_line_eV": 1.72, "relaxation_energy_eV": 0.7, "mean_phonon_energy_meV": 68, "huang_rhys_factor": 10.3, "classical_barrier_to_nonradiative_capture_eV": 0.37, "emission_peak_if_radiative_eV": 1.02, "emission_width_at_300_K_eV": 0.55}}}, "DD-RSH-CAM": {"method": {"name": "DD-RSH-CAM supercell at one k-point, with the atoms relaxed from where r²SCAN left them after a search in PBEsol, and corrected for its size", "program": "Our DFT code, after the semilocal runs in VASP 6.6.1, with our own scripts for the search, the relaxations and the size correction", "known_error": "As it's run here, against 31 measured levels of 4d and 5d metals on a site (21 in Si or Ge), this method was 0.17 eV off on average, or 13% of the gap (32% at worst), and mostly too high, where guessing mid-gap is 25% off. Any that it didn't find in the gap (6) count as at its edge. That passed our mark. It gave no value for 2 more. The tests of the method as it's run here weren't blind: the calculation, and our rules for which values count, were refined after results on those cases had been seen, though nothing was fitted to them."}, "values": {"host_band_gap_eV": 4.78, "stable_charges": [2, 1, 0, -1], "transition_levels": [{"charges": "+2/+1", "above_valence_band_eV": 0.78, "below_conduction_band_eV": 4.0}, {"charges": "+1/0", "above_valence_band_eV": 2.64, "below_conduction_band_eV": 2.14}, {"charges": "0/-1", "above_valence_band_eV": 4.03, "below_conduction_band_eV": 0.75}], "capture_of_a_carrier": {"charge_before": 0, "captures": "hole", "zero_phonon_line_eV": 2.64, "relaxation_energy_eV": 0.83, "mean_phonon_energy_meV": 72, "huang_rhys_factor": 11.5, "classical_barrier_to_nonradiative_capture_eV": 0.99, "emission_peak_if_radiative_eV": 1.81, "emission_width_at_300_K_eV": 0.61}}}}, "formation_energy_from_the_elements_in_mid_gap": {"about": "The guest comes from its element at 0 K, and any atom that it replaces returns to its own, so no compound limits their chemical potentials. The Fermi level is in the middle of HSE06's gap, and each method has its own lowest charge there. The elements have r²SCAN's structures and magnetic orders in each method, but for weak moments and moves worth under 0.05 eV, and any change that r²SCAN found in a larger supercell is added in each. Unless it's noted otherwise, the r²SCAN and rev-vdW-DF2 values are VASP's, shifted by our DFT code's difference from it on single points in r²SCAN. The HSE06 value comes from the same code and supercells as its levels, with no dispersion forces. The rev-vdW-DF2 value comes from single points in VASP on r²SCAN's structures and spins, at each charge within 0.5 eV of the lowest in r²SCAN. HSE06's and rev-vdW-DF2's formation energies haven't been checked against measurements. HSE06's value rests on elemental Ru, and a hybrid is poorly suited to a metal with partly filled d bands.", "r²SCAN": {"program": "VASP, shifted towards our DFT code", "charge": 1, "energy_eV": 1.98}, "HSE06": {"program": "our DFT code", "charge": 1, "energy_eV": 1.97, "by_charge_with_fermi_level_at_valence_band_top_eV": {"+1": 0.32, "0": 2.04, "−1": 5.11}}, "rev-vdW-DF2": {"program": "VASP, shifted towards our DFT code", "charge": 1, "energy_eV": 2.06}, "agreement": {"on_the_sign": "they agree", "spread_eV": 0.09, "spread_as_percent_of_the_mean_size": 4}}, "explaining_quantities": {"about": "These are for the first supercell, and the charges that came out stable, except those whose energy is only an estimate. Each functional relaxes from the last one's structure, and stops once it's predicted to gain under 8 meV more (16 in r²SCAN, after its first step), so distances may be a few hundredths of an Å off its own minimum, or still the last one's. One k-point can split bonds that should be equal, by as much as 6% for a soft centre in a narrow gap, and so a splitting of that size doesn't show a real distortion. A guest's move off its site may be false too. Orbitals are Kohn–Sham ones at the supercell's one k-point, which misses the band edges, and count from that functional's own valence-band top with no correction for the cell's charge, so they aren't transition levels. The nearest atoms needn't all be bonded.", "host_band_edges_on_r²SCAN's_structure_with_the_mean_potentials_aligned": {"r²SCAN": {"valence_band_top_eV": 0.0, "conduction_band_bottom_eV": 2.01}, "HSE06": {"valence_band_top_eV": -0.96, "conduction_band_bottom_eV": 2.31}}, "host_static_permittivity_in_r²SCAN_principal_values": [10.9, 10.9, 10.9], "r²SCAN": {"moments_and_shares": "within VASP's atomic spheres", "nearest_atoms_of_the_replaced_atom_Å": {"O": [2.04, 2.04, 2.08, 2.08, 2.11, 2.11]}, "by_charge": {"+2": {"nearest_atoms_Å": {"O": [1.89, 1.89, 1.99, 1.99, 2.01, 2.01]}, "guest_off_its_site_Å": 0.02, "largest_move_of_a_host_atom_Å": 0.18, "the_cell's_moment_μB": 2, "moment_on_the_guest_μB": 1.73, "highest_filled_orbital": {"eV": -0.06, "percent_on_the_guest": 0}, "lowest_empty_orbital": {"eV": -0.02, "percent_on_the_guest": 24}}, "+1": {"nearest_atoms_Å": {"O": [1.93, 1.93, 1.99, 1.99, 2.03, 2.03]}, "guest_off_its_site_Å": 0.02, "largest_move_of_a_host_atom_Å": 0.13, "the_cell's_moment_μB": 3, "moment_on_the_guest_μB": 2.09, "highest_filled_orbital": {"eV": -0.05, "percent_on_the_guest": 19}, "lowest_empty_orbital": {"eV": 1.18, "percent_on_the_guest": 69}}, "0": {"nearest_atoms_Å": {"O": [1.98, 1.99, 2.05, 2.05, 2.05, 2.05]}, "guest_off_its_site_Å": 0.04, "largest_move_of_a_host_atom_Å": 0.08, "the_cell's_moment_μB": 2, "moment_on_the_guest_μB": 1.58, "highest_filled_orbital": {"eV": 1.28, "percent_on_the_guest": 72}, "lowest_empty_orbital": {"eV": 2.03, "percent_on_the_guest": 78}}, "-1": {"nearest_atoms_Å": {"O": [2.04, 2.04, 2.09, 2.09, 2.12, 2.12]}, "guest_off_its_site_Å": 0.04, "largest_move_of_a_host_atom_Å": 0.07, "the_cell's_moment_μB": 1, "moment_on_the_guest_μB": 0.87, "highest_filled_orbital": {"eV": 2.27, "percent_on_the_guest": 82}, "lowest_empty_orbital": {"eV": 2.82, "percent_on_the_guest": 1}}}}, "HSE06": {"moments_and_shares": "Hirshfeld's and Voronoi's, in our DFT code", "nearest_atoms_of_the_replaced_atom_Å": {"O": [2.03, 2.03, 2.07, 2.07, 2.1, 2.1]}, "by_charge": {"+1": {"nearest_atoms_Å": {"O": [1.89, 1.89, 1.96, 1.96, 2.02, 2.02]}, "guest_off_its_site_Å": 0.0, "largest_move_of_a_host_atom_Å": 0.15, "the_cell's_moment_μB": 3, "moment_on_the_guest_μB": 2.09, "highest_filled_orbital": {"eV": -0.05, "percent_on_the_guest": 13}, "lowest_empty_orbital": {"eV": 2.56, "percent_on_the_guest": 62}}, "0": {"nearest_atoms_Å": {"O": [1.96, 1.96, 2.01, 2.02, 2.03, 2.03]}, "guest_off_its_site_Å": 0.03, "largest_move_of_a_host_atom_Å": 0.1, "the_cell's_moment_μB": 2, "moment_on_the_guest_μB": 1.56, "highest_filled_orbital": {"eV": 1.25, "percent_on_the_guest": 58}, "lowest_empty_orbital": {"eV": 3.65, "percent_on_the_guest": 69}}, "-1": {"nearest_atoms_Å": {"O": [2.03, 2.02, 2.07, 2.07, 2.09, 2.09]}, "guest_off_its_site_Å": 0.05, "largest_move_of_a_host_atom_Å": 0.07, "the_cell's_moment_μB": 1, "moment_on_the_guest_μB": 0.84, "highest_filled_orbital": {"eV": 2.27, "percent_on_the_guest": 70}, "lowest_empty_orbital": {"eV": 4.12, "percent_on_the_guest": 0}}}}, "DD-RSH-CAM": {"moments_and_shares": "Hirshfeld's and Voronoi's, in our DFT code", "nearest_atoms_of_the_replaced_atom_Å": {"O": [2.01, 2.02, 2.06, 2.06, 2.09, 2.09]}, "by_charge": {"+2": {"nearest_atoms_Å": {"O": [1.85, 1.91, 1.93, 1.94, 1.98, 1.99]}, "guest_off_its_site_Å": 0.09, "largest_move_of_a_host_atom_Å": 0.27, "the_cell's_moment_μB": 2, "moment_on_the_guest_μB": 2.15, "highest_filled_orbital": {"eV": -0.04, "percent_on_the_guest": 0}, "lowest_empty_orbital": {"eV": 3.46, "percent_on_the_guest": 5}}, "+1": {"nearest_atoms_Å": {"O": [1.88, 1.88, 1.95, 1.95, 2.0, 2.0]}, "guest_off_its_site_Å": 0.0, "largest_move_of_a_host_atom_Å": 0.15, "the_cell's_moment_μB": 3, "moment_on_the_guest_μB": 2.25, "highest_filled_orbital": {"eV": -0.04, "percent_on_the_guest": 0}, "lowest_empty_orbital": {"eV": 4.38, "percent_on_the_guest": 64}}, "0": {"nearest_atoms_Å": {"O": [1.95, 1.96, 2.01, 2.01, 2.02, 2.03]}, "guest_off_its_site_Å": 0.03, "largest_move_of_a_host_atom_Å": 0.09, "the_cell's_moment_μB": 2, "moment_on_the_guest_μB": 1.65, "highest_filled_orbital": {"eV": 1.27, "percent_on_the_guest": 55}, "lowest_empty_orbital": {"eV": 5.53, "percent_on_the_guest": 70}}, "-1": {"nearest_atoms_Å": {"O": [2.02, 2.02, 2.07, 2.07, 2.08, 2.08]}, "guest_off_its_site_Å": 0.04, "largest_move_of_a_host_atom_Å": 0.07, "the_cell's_moment_μB": 1, "moment_on_the_guest_μB": 0.88, "highest_filled_orbital": {"eV": 2.26, "percent_on_the_guest": 68}, "lowest_empty_orbital": {"eV": 5.62, "percent_on_the_guest": 0}}}}}, "structure": {"host": {"relaxed_in": "r²SCAN", "relaxed_by": "our DFT code", "cell": {"a": 6.133, "c": 8.615}, "sites": [["Zn", "4a", 0, 0.225, 0], ["Zn", "4c", 0.2538, 0.2538, 0.375], ["Sn", "4b", 0.5, 0.2339, 0], ["O", "8d", 0.0103, 0.2554, 0.7561], ["O", "8d", 0.2574, 0.4776, 0.9901]], "starting_structure": "a calculated one from the Alexandria database"}, "defect_in_r²SCAN": {"supercell_vectors_Å": [[6.133, 6.133, -8.615], [6.133, -6.133, -8.615], [-6.133, 6.133, -8.615]], "the_16_nearest_atoms_from_the_guest_by_charge_Å": {"+2": [["O", 1.38, -1.29, -0.03], ["O", -1.39, -1.29, 0.03], ["O", -0.11, 0.12, -1.98], ["O", 0.11, 0.12, 1.98], ["O", 1.4, 1.44, 0.06], ["O", -1.4, 1.44, -0.06], ["Zn", -3.1, -0.04, 0.0], ["Zn", 3.1, -0.04, 0.0], ["Zn", 1.67, -1.46, 2.21], ["Zn", -1.68, -1.46, -2.2], ["Sn", -1.61, 1.63, -2.15], ["Sn", 1.61, 1.63, 2.15], ["Zn", 1.49, -3.04, -1.12], ["Zn", -1.49, -3.04, 1.12], ["Zn", 1.54, 0.11, -3.23], ["Zn", -1.54, 0.11, 3.23]], "+1": [["O", 1.4, -1.33, 0.0], ["O", -1.4, -1.33, 0.0], ["O", -0.1, 0.12, -1.98], ["O", 0.1, 0.12, 1.98], ["O", -1.43, 1.44, -0.07], ["O", 1.43, 1.44, 0.07], ["Zn", -3.07, -0.07, 0.01], ["Zn", 3.07, -0.06, -0.01], ["Zn", -1.67, -1.46, -2.17], ["Zn", 1.67, -1.46, 2.17], ["Sn", -1.62, 1.62, -2.14], ["Sn", 1.62, 1.62, 2.15], ["Zn", -1.49, -3.03, 1.1], ["Zn", 1.49, -3.03, -1.1], ["Zn", 1.54, 0.11, -3.23], ["Zn", -1.53, 0.11, 3.23]], "0": [["O", 1.42, -1.38, 0.04], ["O", -1.43, -1.39, -0.04], ["O", 0.12, 0.11, 2.04], ["O", -0.12, 0.11, -2.04], ["O", -1.45, 1.46, -0.08], ["O", 1.45, 1.46, 0.08], ["Zn", 3.03, -0.1, -0.01], ["Zn", -3.04, -0.1, 0.01], ["Zn", 1.65, -1.47, 2.14], ["Zn", -1.65, -1.47, -2.14], ["Sn", 1.62, 1.59, 2.15], ["Sn", -1.62, 1.58, -2.15], ["Zn", 1.49, -3.02, -1.07], ["Zn", -1.49, -3.02, 1.07], ["Zn", 1.51, 0.09, -3.21], ["Zn", -1.51, 0.09, 3.22]], "-1": [["O", 1.47, -1.41, 0.07], ["O", -1.47, -1.41, -0.07], ["O", 1.48, 1.47, 0.09], ["O", -1.49, 1.47, -0.09], ["O", 0.17, 0.07, 2.11], ["O", -0.18, 0.08, -2.11], ["Zn", 3.01, -0.1, -0.01], ["Zn", -3.01, -0.11, 0.01], ["Zn", 1.63, -1.46, 2.12], ["Zn", -1.64, -1.46, -2.12], ["Sn", 1.61, 1.57, 2.15], ["Sn", -1.62, 1.57, -2.15], ["Zn", 1.49, -2.99, -1.06], ["Zn", -1.49, -2.99, 1.05], ["Zn", 1.47, 0.08, -3.2], ["Zn", -1.47, 0.08, 3.2]]}}}, "notes": {"on all the methods": ["Charges from +2 to −4 were calculated, in a supercell of 112 atoms whose images lie 12.2 Å apart. There, at one mean-value k-point, away from Γ, VASP relaxed 61 defect structures with PBEsol, and then, with r²SCAN, the best at each charge that the defect held. A relaxation stops, often at its first step in the second functional, once it is predicted to gain under 4 meV more in the first or 8 meV in the second (16 after its first step), and that gain is counted. One that runs out of steps may have up to 50 meV left. The size correction (after Kumagai and Oba) uses a static permittivity of 10.9. Of the structures in PBEsol, 16 began from random distortions, at charges of +2, +1, 0 and −1. Where PBEsol left other forms near the best there, the lowest few were relaxed in r²SCAN too. That stage found no clearly lower state that is counted.", "With r²SCAN, VASP also ran the states that are stable or nearly so in a larger supercell, of 280 atoms whose images lie 16.2 Å apart, but at a charge of +2, a carrier that was held in the first cell didn't stay localised there by our test, which can be too strict. So they all keep the first cell's energies, of which that state's is less sure than usual.", "Only the nearest neighbours are listed, so longer bonds may be left out.", "Every value leaves out spin–orbit coupling, which in r²SCAN hardly changes the host's gap.", "The host was relaxed with its symmetry kept. On a coarser k-mesh that both codes took, VASP's gap with the supercell's PAW files differs from our DFT code's in HSE06 by −0.052 eV (−1.6%), and in DD-RSH-CAM by −0.070 eV (−1.5%). The conduction-band bottom is set by our DFT code's gap, so depths below it from VASP's cells would change by as much against VASP's own.", "DD-RSH-CAM's share of exact exchange comes from the electronic permittivity in r²SCAN, and wasn't made self-consistent. Fitted to the screening in the random-phase approximation on r²SCAN's bands, its inverse range is 1.46 Å⁻¹.", "The search can still miss a lower structure. In 91 settled defects of a random sample, twelve further random starting structures at each charge that they held lowered the least energy at some Fermi level by over 0.1 eV in 11, in r²SCAN's first supercell. The median of those falls was 0.4 eV (17% of the gap), and the largest 1.9 eV. Counting unstable charges too, 27 of 424 states fell by over 0.1 eV. This record's values include no such further random structures.", "To scale any error here, 0.1 eV is 3.1% of this crystal's gap in HSE06. The tests and other runs of ours that the methods' notes cite mostly used earlier builds of the programs."], "on r²SCAN": ["Aligned by the mean electrostatic potential, HSE06's valence-band top lies 0.96 eV below r²SCAN's, and its conduction-band bottom 0.30 eV above r²SCAN's, whose gap is 2.01 eV with the supercell's settings. Unless it is said below, a deep level stays put while those edges move, so its depth changes by that edge's shift.", "At a charge of 0, with two unpaired electrons and 82% of the atoms' spin on one Ru, it has 6 O at 1.98 to 2.05 Å, where Sn had 6 O at 2.03 to 2.11 Å. At a charge of +1, with three unpaired electrons and 73% of the atoms' spin on one Ru, it has 6 O at 1.93 to 2.03 Å, where Sn had 6 O at 2.03 to 2.11 Å. At a charge of +2, with two unpaired electrons and 69% of the atoms' spin on one Ru, it has 6 O at 1.89 to 2.01 Å, where Sn had 6 O at 2.03 to 2.11 Å.", "These energies put the crystal 7 meV per atom above its competing phases of other formulas, which is within the functional's error, so it is taken as level with them, which narrows the chemical potentials' range or fixes them.", "Of that relaxation, 0.27 eV is the correction for the cell's size, mostly for the ions' polarisation beyond it. The motion and its forces are only those within the cell. By the forces that set off that motion, the phonons' mean energy is 66 meV, and so the Huang–Rhys factor is 9.8. That makes the band 0.49 eV wide at half its height in the cold, and 0.53 eV at 300 K. The two states' parabolas cross 0.75 eV up, which is the classical barrier to capture without light. Any error in HSE06's gap passes into these energies. Stiff modes rule the phonons' mean energy, so the Huang–Rhys factor is a lower bound. This isn't the light of a transition within Ru's own d or f shells, which wasn't calculated. The hole is taken from its band's edge, though by this method it first traps itself in this crystal, by 0.42 eV, which would lower the zero-phonon line by as much. In our tests of an earlier version of this method in GaN, emission peaks were 0.15 to 0.9 eV too low, or 4 to 26% of its gap.", "Where Ru has a partly filled d or f shell, its levels are less sure, since r²SCAN misplaces such a shell. At a charge of −2 a state with two unpaired electrons lay lowest in PBEsol, but had some of its charge in a band. So the one that was kept, with no unpaired electrons, may be an excited state, and that charge more stable than it seems.", "With the Fermi level at the valence-band top, the formation energy is 17.21 eV at a charge of −4. By these runs that charge is never stable, and in a larger cell the defect may not keep it.", "No formation energy is given at a charge of −2, where the spin that lay lowest in PBEsol had some of its charge in a band, so that the one that was kept may be an excited state.", "O₂ is taken as no richer than at 1000 K and 1 bar, and all else is at 0 K. With the Fermi level less than 1.68 eV above the valence-band top its energy is below zero, so it would form until it had pushed the Fermi level back.", "The level (+2/+1) lies inside r²SCAN's own valence band, and would leave the gap if it moved with that edge to HSE06's. The level (0/−1) lies inside r²SCAN's own conduction band, and would leave the gap if it moved with that edge to HSE06's. The level (0/−1) lies so near the conduction-band bottom that the charge −1 may not be stable. By this method, the last hole at a charge of +2 is bound hardly more deeply, if at all, than one that traps itself in the perfect crystal, which gains 0.42 eV with its self-interaction avoided. So it may belong or pass to the host, and that charge may not be stable. HSE06 often makes so wide a gap too narrow, by a few tenths of an eV or, in the widest, by over 2 eV, so levels may lie further from one edge or both than is given, and one just inside the true gap may be missed. The edges' error also passes into the formation energies of charged states, and of those with a shallow or localised carrier.", "The chemical potentials rest on energies at 0 K in r²SCAN, by our DFT code, of the elements, the host and any competing phases, each relaxed within its symmetry and searched for lower magnetic states in small cells. Those phases were picked from lists of known and predicted crystals by earlier calculations and learned potentials' estimates, so one may have been missed. Unmeasured cells that seem to be only the host with a little of the guest weren't counted.", "The formation energy depends only on the difference between the two chemical potentials, and other pairs may give the same."], "on HSE06": ["Our DFT code then relaxed the perfect cell and seven of the defect's structures in HSE06, on the same lattice. The perfect cell's atoms moved by up to 0.02 Å, which gained 0.13 eV, and the defect's structures were given the same moves beforehand. The valence-band top and the gap of 3.31 eV are HSE06's by our DFT code for the crystal's own cell, whose atoms were relaxed likewise, but on a k-mesh and with its symmetry kept. That widened the gap by 0.04 eV.", "At each structure's end our DFT code searched for a lower electronic state, with the net spin free. The atoms were held in that search, so it can miss a state that is lower only once they have moved. For the states that count it found none more than 0.03 eV lower.", "As the Fermi level rises through the gap, the defect's charge goes from +1 to 0, then −1. (+1/0) lies 1.72 eV above the valence-band top and 1.59 eV below the conduction-band bottom. (0/−1) lies 3.06 eV above the valence-band top and 0.25 eV below the conduction-band bottom.", "At a charge of −1, with one unpaired electron and 83% of the atoms' spin on one Ru, it has 6 O at 2.02 to 2.09 Å, where Sn had 6 O at 2.02 to 2.10 Å. At a charge of 0, with two unpaired electrons and 78% of the atoms' spin on one Ru, it has 6 O at 1.96 to 2.03 Å, where Sn had 6 O at 2.02 to 2.10 Å. At a charge of +1, with three unpaired electrons and 70% of the atoms' spin on one Ru, it has 6 O at 1.89 to 2.02 Å, where Sn had 6 O at 2.02 to 2.10 Å.", "In HSE06 some of the charge is in a band at a charge of −4, so that state is left out.", "The defect's own relaxation in HSE06 gained 0.18 eV at +2, 0.04 eV at +1, 0.03 eV at 0, 0.01 eV at −1 and 0.15 eV at −2.", "At a charge of 0 the defect can capture a hole from the valence-band top, which frees 1.72 eV. The atoms then move, by 1.4 amu^½ Å in mass-weighted distance, and give 0.70 eV to phonons, so the emission peaks at 1.02 eV. Of that relaxation, 0.29 eV is the correction for the cell's size, mostly for the ions' polarisation beyond it. The motion and its forces are only those within the cell. By the forces that set off that motion, the phonons' mean energy is 68 meV, and so the Huang–Rhys factor is 10. That makes the band 0.51 eV wide at half its height in the cold, and 0.55 eV at 300 K. The two states' parabolas cross 0.37 eV up, which is the classical barrier to capture without light. Any error in HSE06's gap passes into these energies. Stiff modes rule the phonons' mean energy, so the Huang–Rhys factor is a lower bound. This isn't the light of a transition within Ru's own d or f shells, which wasn't calculated. This hybrid's light, as it's calculated here, wasn't checked against measurement.", "Where Ru has a partly filled d or f shell, its levels are less sure, since its starting structures and spins come from semilocal functionals, and a hybrid too can misplace such a shell.", "HSE06 often makes so wide a gap too narrow, by a few tenths of an eV or, in the widest, by over 2 eV, so levels may lie further from one edge or both than is given, and one just inside the true gap may be missed."], "on DD-RSH-CAM": ["Our DFT code then relaxed the perfect cell and seven of the defect's structures in DD-RSH-CAM, on the same lattice. The perfect cell's atoms moved by up to 0.04 Å, which gained 0.55 eV, and the defect's structures were given the same moves beforehand. The valence-band top and the gap of 4.78 eV are DD-RSH-CAM's by our DFT code for the crystal's own cell, whose atoms were relaxed likewise, but on a k-mesh and with its symmetry kept. That widened the gap by 0.08 eV. DD-RSH-CAM's share of exact exchange falls from 100% at short range to 24% at long range, which is the inverse of the crystal's electronic permittivity, and is half way between at 0.3 Å.", "At each structure's end our DFT code searched for a lower electronic state, with the net spin free. The atoms were held in that search, so it can miss a state that is lower only once they have moved. For the states that count it found none more than 0.03 eV lower.", "As the Fermi level rises through the gap, the defect's charge goes from +2 to +1, then 0, then −1. (+2/+1) lies 0.78 eV above the valence-band top and 4.00 eV below the conduction-band bottom. (+1/0) lies 2.64 eV above the valence-band top and 2.14 eV below the conduction-band bottom. (0/−1) lies 4.03 eV above the valence-band top and 0.75 eV below the conduction-band bottom.", "That puts (+2/+1) 2.72 eV, (+1/0) 1.23 eV and (0/−1) 0.04 eV below HSE06's conduction-band bottom.", "At a charge of −1, with one unpaired electron and 86% of the atoms' spin on one Ru, it has 6 O at 2.02 to 2.08 Å, where Sn had 6 O at 2.01 to 2.09 Å. At a charge of 0, with two unpaired electrons and 83% of the atoms' spin on one Ru, it has 6 O at 1.95 to 2.03 Å, where Sn had 6 O at 2.01 to 2.09 Å. At a charge of +1, with three unpaired electrons and 75% of the atoms' spin on one Ru, it has 6 O at 1.88 to 2.00 Å, where Sn had 6 O at 2.01 to 2.09 Å. At a charge of +2, with two unpaired electrons and 57% of the atoms' spin on one Ru, it has 6 O at 1.85 to 1.99 Å, where Sn had 6 O at 2.01 to 2.09 Å.", "In DD-RSH-CAM some of the charge is in a band at a charge of −4, so that state is left out.", "The defect's own relaxation in DD-RSH-CAM gained 0.55 eV at +2, 0.06 eV at +1, 0.03 eV at 0, 0.01 eV at −1 and 0.25 eV at −2.", "At a charge of 0 the defect can capture a hole from the valence-band top, which frees 2.64 eV. The atoms then move, by 1.5 amu^½ Å in mass-weighted distance, and give 0.83 eV to phonons, so the emission peaks at 1.81 eV. Of that relaxation, 0.30 eV is the correction for the cell's size, mostly for the ions' polarisation beyond it. The motion and its forces are only those within the cell. By the forces that set off that motion, the phonons' mean energy is 72 meV, and so the Huang–Rhys factor is 12. That makes the band 0.58 eV wide at half its height in the cold, and 0.61 eV at 300 K. The two states' parabolas cross 0.99 eV up, which is the classical barrier to capture without light. Any error in DD-RSH-CAM's gap passes into these energies. Stiff modes rule the phonons' mean energy, so the Huang–Rhys factor is a lower bound. This isn't the light of a transition within Ru's own d or f shells, which wasn't calculated. This hybrid's light, as it's calculated here, wasn't checked against measurement.", "Where Ru has a partly filled d or f shell, its levels are less sure, since its starting structures and spins come from semilocal functionals, and a hybrid too can misplace such a shell.", "In the study in r²SCAN, the last hole at a charge of +2 is bound hardly more deeply, if at all, than one that traps itself in the perfect crystal, which gains 0.42 eV with its self-interaction avoided. So it may belong or pass to the host, and that charge may not be stable. In our tests on oxides of Zn, Cd or main-group metals, DD-RSH-CAM's gap was usually wider than the measured one, in nine of them by 0.7 eV on average. So this gap may be too wide, and levels may lie nearer one edge or both than is given.", "The search can miss holes that are trapped on separate anions, and the hybrid was given a further start for them only where its notes say so, on one choice of atoms. So a state with several holes may lie lower than any here, by some tenths of an eV or more, which would move or add levels on the valence band's side."]}, "run_times": ["HSE06 single point, with a search for lower states, in our DFT code (112 atoms): 18 s on one H100.", "HSE06 relaxation, with a search for lower states, in our DFT code (112 atoms): 21 s on one H200.", "HSE06 band edges of the host in our DFT code (28 atoms): 30 s on 16 vCPUs (AMD EPYC).", "HSE06 relaxation of the host's own cell in our DFT code (28 atoms): 87 s on 8 vCPUs (AMD EPYC).", "HSE06 band edges of the host in our DFT code (28 atoms): 61 s on 8 vCPUs (AMD EPYC).", "HSE06 relaxation, with a search for lower states, in our DFT code, 7 runs (112 atoms): 1,613 to 6,172 s each on 16 vCPUs (AMD EPYC, Intel Xeon).", "DD-RSH-CAM single point, with a search for lower states, in our DFT code, 2 runs (112 atoms): 419 to 1,243 s each on 16 vCPUs (AMD EPYC, Intel Xeon).", "DD-RSH-CAM relaxation, with a search for lower states, in our DFT code, 8 runs (112 atoms): 544 to 13,760 s each on 16 vCPUs (AMD EPYC, Intel Xeon).", "DD-RSH-CAM band edges of the host in our DFT code (28 atoms): 41 s on 16 vCPUs (AMD EPYC).", "DD-RSH-CAM relaxation of the host's own cell in our DFT code (28 atoms): 169 s on 8 vCPUs (Intel Xeon).", "DD-RSH-CAM band edges of the host in our DFT code (28 atoms): 123 s on 8 vCPUs (AMD EPYC).", "HSE06 single point, with a search for lower states, in our DFT code (112 atoms): 1,459 s on 16 vCPUs (Intel Xeon).", "HSE06 single point of a reference in our DFT code, 2 runs (2 atoms): 22 to 45 s each on 8 vCPUs (AMD EPYC).", "r²SCAN single point, with a search for lower states, in our DFT code, 5 runs (112 atoms): 63 to 397 s each on 16 vCPUs (AMD EPYC, Intel Xeon).", "r²SCAN single point of a reference in our DFT code, 2 runs (2 atoms): 3 to 10 s each on 8 vCPUs (AMD EPYC)."]}